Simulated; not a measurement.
{"series": "Responses to fields and strains: ZnO with n Mg on cation sites, in a cell of 48 formula units, as a film at -3% strain", "what_changes": "the number n", "about": "These values are gathered from the members' own records, and the series may have further members that aren't given here. A pair of members is compared in the methods that have both. The methods disagree on it if two put it in opposite orders, each by more than any stated margin, and it's otherwise too close to tell if one is within that margin. Signs are counted likewise. A percentage is null where the mean size is within the margin. Agreement between methods doesn't show that they're right.", "quantities": [{"quantity": "the wurtzite phase's static permittivity along c", "methods_and_checks": ["DFT, for one domain at 0 K, from structures that the learned potential PET-MAD proposed. Each functional has its own relaxations. Against measurements, the static permittivity of stress-free cells in r²SCAN+rVV10 had errors of +12 to +18% (2 values) in ZnO and its alloys."], "members": [{"member": "n = 0 (Zn48O48)", "r²SCAN+rVV10": 8.94, "r²SCAN": 9.05, "PBEsol": 10.27, "LDA": 9.55}, {"member": "n = 8 (Zn40Mg8O48)", "r²SCAN+rVV10": 8.17, "r²SCAN": 8.28, "PBEsol": 9.13, "LDA": 8.55}, {"member": "n = 16 (Zn32Mg16O48)", "r²SCAN+rVV10": 7.55, "r²SCAN": 7.65, "PBEsol": 8.31, "LDA": 7.83}, {"member": "n = 24 (Zn24Mg24O48)", "r²SCAN+rVV10": 7.05, "r²SCAN": 7.13, "PBEsol": 7.68, "LDA": 7.26}, {"member": "n = 32 (Mg32Zn16O48)", "r²SCAN+rVV10": 6.62, "r²SCAN": 6.68, "PBEsol": 7.16, "LDA": 6.8}], "agreement": {"margin": 0.05, "all methods": {"on_each_member's_sign": {"agree": 5, "disagree": 0}, "on_each_pair's_order": {"agree": 10, "disagree": 0}}, "r²SCAN against r²SCAN+rVV10": {"on_each_member's_sign": {"agree": 5, "disagree": 0}, "on_each_pair's_order": {"agree": 10, "disagree": 0}, "mean_difference": 0.092, "mean_absolute_difference_as_percent_of_the_mean_size": 1.2, "mean_absolute_difference_in_changes_between_members_as_percent_of_their_mean_size": 2.3}, "PBEsol against r²SCAN+rVV10": {"on_each_member's_sign": {"agree": 5, "disagree": 0}, "on_each_pair's_order": {"agree": 10, "disagree": 0}, "mean_difference": 0.844, "mean_absolute_difference_as_percent_of_the_mean_size": 11.0, "mean_absolute_difference_in_changes_between_members_as_percent_of_their_mean_size": 33.2}, "LDA against r²SCAN+rVV10": {"on_each_member's_sign": {"agree": 5, "disagree": 0}, "on_each_pair's_order": {"agree": 10, "disagree": 0}, "mean_difference": 0.332, "mean_absolute_difference_as_percent_of_the_mean_size": 4.3, "mean_absolute_difference_in_changes_between_members_as_percent_of_their_mean_size": 17.9}}}, {"quantity": "the wurtzite phase's e33, in C/m²", "methods_and_checks": ["DFT, for one domain at 0 K, from structures that the learned potential PET-MAD proposed. Each functional has its own relaxations. Against measurements, the constants e of stress-free cells in r²SCAN+rVV10 had errors of +9 to +43% (3 values) in ZnO and its alloys."], "members": [{"member": "n = 0 (Zn48O48)", "r²SCAN+rVV10": 1.0, "r²SCAN": 0.95, "PBEsol": 0.94, "LDA": 1.02}, {"member": "n = 8 (Zn40Mg8O48)", "r²SCAN+rVV10": 1.01, "r²SCAN": 0.96, "PBEsol": 0.95, "LDA": 1.02}, {"member": "n = 16 (Zn32Mg16O48)", "r²SCAN+rVV10": 1.04, "r²SCAN": 0.99, "PBEsol": 0.98, "LDA": 1.05}, {"member": "n = 24 (Zn24Mg24O48)", "r²SCAN+rVV10": 1.08, "r²SCAN": 1.04, "PBEsol": 1.03, "LDA": 1.1}, {"member": "n = 32 (Mg32Zn16O48)", "r²SCAN+rVV10": 1.15, "r²SCAN": 1.1, "PBEsol": 1.11, "LDA": 1.18}], "agreement": {"margin": 0.015, "all methods": {"on_each_member's_sign": {"agree": 5, "disagree": 0}, "on_each_pair's_order": {"agree": 9, "disagree": 0, "too_close_to_tell": 1}}, "r²SCAN against r²SCAN+rVV10": {"on_each_member's_sign": {"agree": 5, "disagree": 0}, "on_each_pair's_order": {"agree": 9, "disagree": 0, "too_close_to_tell": 1}, "mean_difference": -0.048, "mean_absolute_difference_as_percent_of_the_mean_size": 4.5, "mean_absolute_difference_in_changes_between_members_as_percent_of_their_mean_size": 5.4}, "PBEsol against r²SCAN+rVV10": {"on_each_member's_sign": {"agree": 5, "disagree": 0}, "on_each_pair's_order": {"agree": 9, "disagree": 0, "too_close_to_tell": 1}, "mean_difference": -0.054, "mean_absolute_difference_as_percent_of_the_mean_size": 5.1, "mean_absolute_difference_in_changes_between_members_as_percent_of_their_mean_size": 13.5}, "LDA against r²SCAN+rVV10": {"on_each_member's_sign": {"agree": 5, "disagree": 0}, "on_each_pair's_order": {"agree": 9, "disagree": 0, "too_close_to_tell": 1}, "mean_difference": 0.018, "mean_absolute_difference_as_percent_of_the_mean_size": 1.7, "mean_absolute_difference_in_changes_between_members_as_percent_of_their_mean_size": 13.5}}}, {"quantity": "the wurtzite phase's d33 with its plane clamped, in pm/V", "methods_and_checks": ["DFT, for one domain at 0 K, from structures that the learned potential PET-MAD proposed. Each functional has its own relaxations. Against measurements, the constants d of stress-free cells in r²SCAN+rVV10 had errors of +71 to +122% (2 values) in ZnO and its alloys."], "members": [{"member": "n = 0 (Zn48O48)", "r²SCAN+rVV10": 3.45, "r²SCAN": 3.31, "PBEsol": 3.38, "LDA": 3.31}, {"member": "n = 8 (Zn40Mg8O48)", "r²SCAN+rVV10": 3.62, "r²SCAN": 3.49, "PBEsol": 3.56, "LDA": 3.48}, {"member": "n = 16 (Zn32Mg16O48)", "r²SCAN+rVV10": 3.89, "r²SCAN": 3.75, "PBEsol": 3.87, "LDA": 3.78}, {"member": "n = 24 (Zn24Mg24O48)", "r²SCAN+rVV10": 4.26, "r²SCAN": 4.11, "PBEsol": 4.28, "LDA": 4.2}, {"member": "n = 32 (Mg32Zn16O48)", "r²SCAN+rVV10": 4.77, "r²SCAN": 4.6, "PBEsol": 4.88, "LDA": 4.82}], "agreement": {"margin": 0.05, "all methods": {"on_each_member's_sign": {"agree": 5, "disagree": 0}, "on_each_pair's_order": {"agree": 10, "disagree": 0}}, "r²SCAN against r²SCAN+rVV10": {"on_each_member's_sign": {"agree": 5, "disagree": 0}, "on_each_pair's_order": {"agree": 10, "disagree": 0}, "mean_difference": -0.146, "mean_absolute_difference_as_percent_of_the_mean_size": 3.7, "mean_absolute_difference_in_changes_between_members_as_percent_of_their_mean_size": 2.7}, "PBEsol against r²SCAN+rVV10": {"on_each_member's_sign": {"agree": 5, "disagree": 0}, "on_each_pair's_order": {"agree": 10, "disagree": 0}, "mean_difference": -0.004, "mean_absolute_difference_as_percent_of_the_mean_size": 1.4, "mean_absolute_difference_in_changes_between_members_as_percent_of_their_mean_size": 13.4}, "LDA against r²SCAN+rVV10": {"on_each_member's_sign": {"agree": 5, "disagree": 0}, "on_each_pair's_order": {"agree": 10, "disagree": 0}, "mean_difference": -0.08, "mean_absolute_difference_as_percent_of_the_mean_size": 2.5, "mean_absolute_difference_in_changes_between_members_as_percent_of_their_mean_size": 14.0}}}, {"quantity": "the wurtzite phase's thickness coupling kt², in %", "methods_and_checks": ["DFT, for one domain at 0 K, from structures that the learned potential PET-MAD proposed. Each functional has its own relaxations. This quantity wasn't checked against measurements in ZnO."], "members": [{"member": "n = 0 (Zn48O48)", "r²SCAN+rVV10": 4.2, "r²SCAN": 3.8, "PBEsol": 3.4, "LDA": 3.8}, {"member": "n = 8 (Zn40Mg8O48)", "r²SCAN+rVV10": 4.8, "r²SCAN": 4.4, "PBEsol": 4.0, "LDA": 4.5}, {"member": "n = 16 (Zn32Mg16O48)", "r²SCAN+rVV10": 5.7, "r²SCAN": 5.2, "PBEsol": 4.9, "LDA": 5.4}, {"member": "n = 24 (Zn24Mg24O48)", "r²SCAN+rVV10": 6.9, "r²SCAN": 6.3, "PBEsol": 6.1, "LDA": 6.7}, {"member": "n = 32 (Mg32Zn16O48)", "r²SCAN+rVV10": 8.5, "r²SCAN": 7.9, "PBEsol": 7.9, "LDA": 8.6}], "agreement": {"margin": 0.15, "all methods": {"on_each_member's_sign": {"agree": 5, "disagree": 0}, "on_each_pair's_order": {"agree": 10, "disagree": 0}}, "r²SCAN against r²SCAN+rVV10": {"on_each_member's_sign": {"agree": 5, "disagree": 0}, "on_each_pair's_order": {"agree": 10, "disagree": 0}, "mean_difference": -0.5, "mean_absolute_difference_as_percent_of_the_mean_size": 8.3, "mean_absolute_difference_in_changes_between_members_as_percent_of_their_mean_size": 5.6}, "PBEsol against r²SCAN+rVV10": {"on_each_member's_sign": {"agree": 5, "disagree": 0}, "on_each_pair's_order": {"agree": 10, "disagree": 0}, "mean_difference": -0.76, "mean_absolute_difference_as_percent_of_the_mean_size": 12.6, "mean_absolute_difference_in_changes_between_members_as_percent_of_their_mean_size": 3.7}, "LDA against r²SCAN+rVV10": {"on_each_member's_sign": {"agree": 5, "disagree": 0}, "on_each_pair's_order": {"agree": 10, "disagree": 0}, "mean_difference": -0.22, "mean_absolute_difference_as_percent_of_the_mean_size": 4.3, "mean_absolute_difference_in_changes_between_members_as_percent_of_their_mean_size": 10.3}}}, {"quantity": "the wurtzite phase's C33, in GPa", "methods_and_checks": ["DFT, for one domain at 0 K, from structures that the learned potential PET-MAD proposed. Each functional has its own relaxations. Against measurements, the stiffness of stress-free cells in r²SCAN+rVV10 had errors of −19 to +14% (5 values) in ZnO and its alloys."], "members": [{"member": "n = 0 (Zn48O48)", "r²SCAN+rVV10": 290.0, "r²SCAN": 286.0, "PBEsol": 279.0, "LDA": 308.0}, {"member": "n = 8 (Zn40Mg8O48)", "r²SCAN+rVV10": 279.0, "r²SCAN": 275.0, "PBEsol": 267.0, "LDA": 293.0}, {"member": "n = 16 (Zn32Mg16O48)", "r²SCAN+rVV10": 267.0, "r²SCAN": 264.0, "PBEsol": 255.0, "LDA": 278.0}, {"member": "n = 24 (Zn24Mg24O48)", "r²SCAN+rVV10": 254.0, "r²SCAN": 253.0, "PBEsol": 241.0, "LDA": 262.0}, {"member": "n = 32 (Mg32Zn16O48)", "r²SCAN+rVV10": 240.0, "r²SCAN": 240.0, "PBEsol": 227.0, "LDA": 244.0}], "agreement": {"margin": 1.5, "all methods": {"on_each_member's_sign": {"agree": 5, "disagree": 0}, "on_each_pair's_order": {"agree": 10, "disagree": 0}}, "r²SCAN against r²SCAN+rVV10": {"on_each_member's_sign": {"agree": 5, "disagree": 0}, "on_each_pair's_order": {"agree": 10, "disagree": 0}, "mean_difference": -2.4, "mean_absolute_difference_as_percent_of_the_mean_size": 0.9, "mean_absolute_difference_in_changes_between_members_as_percent_of_their_mean_size": 8.8}, "PBEsol against r²SCAN+rVV10": {"on_each_member's_sign": {"agree": 5, "disagree": 0}, "on_each_pair's_order": {"agree": 10, "disagree": 0}, "mean_difference": -12.2, "mean_absolute_difference_as_percent_of_the_mean_size": 4.6, "mean_absolute_difference_in_changes_between_members_as_percent_of_their_mean_size": 4.0}, "LDA against r²SCAN+rVV10": {"on_each_member's_sign": {"agree": 5, "disagree": 0}, "on_each_pair's_order": {"agree": 10, "disagree": 0}, "mean_difference": 11.0, "mean_absolute_difference_as_percent_of_the_mean_size": 4.1, "mean_absolute_difference_in_changes_between_members_as_percent_of_their_mean_size": 27.2}}}]}